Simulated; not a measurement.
{"formula": "BiBr3", "space_group": "C2/m", "property": "electric field gradients and quadrupole couplings", "method": {"name": "r²SCAN+rVV10", "program": "dft", "known_error": "In our tests on 74 crystals, 83 quadrupole couplings of various elements lay typically 10% from the measured ones, and within 25% four times in five, though small ones can be far off."}, "notes": ["The gradients are for atoms at rest. Vzz is the tensor's principal value of largest size. A coupling is the size of eQVzz/h, for the isotope's tabulated quadrupole moment Q (Stone, IAEA, INDC(NDS)-0833, 2021, and for Bi arXiv:2503.19488). A site's number counts its element's sites in the structure's order. The gradients are calculated with harder PAW data than usual, which can change the gradients at elements other than Bi by about a tenth.", "Spin–orbit coupling is left out, which can move the gradients at and beside Bi. In our tests it moved some heavy elements' by next to nothing, and Bi's in Bi₂Se₃ by over half.", "The remaining notes are on the crystal's structure and ground state.", "Without spin–orbit coupling, the gap in r²SCAN+rVV10 of a compound of Pb, Bi or Po can be far wider than the real one, as it is in PbTe and Bi₂Te₃.", "With spin–orbit coupling a gap in r²SCAN+rVV10 is usually too narrow, so it needn't be nearer the real one than the gap without."], "structure": {"cell": {"a": 7.133, "b": 12.35, "c": 6.825, "beta": 110.19}, "sites": [["Bi", "4g", 0, 0.1664, 0], ["Br", "4i", 0.2428, 0, 0.2622], ["Br", "8j", 0.2463, 0.1697, 0.7439]], "relaxed_in": "r²SCAN+rVV10", "starting_structure": "a calculated one from the Materials Project"}, "values": {"sites": {"Bi": {"Vzz_1e21_V_per_m2": 1.82, "asymmetry": 0.1, "Vzz_axis": "at 53° to its shortest bond (to Br)", "isotope": "209Bi", "quadrupole_coupling_size_MHz": 18.6, "highest_NQR_line_MHz": 3.09}, "Br1": {"Vzz_1e21_V_per_m2": -24.4, "asymmetry": 0.03, "isotope": "79Br", "quadrupole_coupling_size_MHz": 182, "highest_NQR_line_MHz": 91.2}, "Br2": {"Vzz_1e21_V_per_m2": -24.6, "asymmetry": 0.01, "isotope": "79Br", "quadrupole_coupling_size_MHz": 184, "highest_NQR_line_MHz": 91.8}}}, "ground_state": {"method": "r²SCAN+rVV10", "program": "dft", "energy_above_hull_meV_per_atom": 0, "magnetic_order": "none"}, "notes_on_the_results": {"notes": ["By Löwdin's projections, Bi's p orbital along the axis of Vzz holds 0.66 electrons, and the two across it 0.68 each on average. These counts move charge from anions to cations, so they compare only between sites with like neighbours, and to about 0.03 electron. In our tests an imbalance of under 0.2 electron followed the gradient poorly."]}, "run_times": {"this_property": ["r²SCAN+rVV10 single point with electric field gradients (8 atoms, 135 k-points, 800 eV cutoff): 75 s on 4 vCPUs (AMD EPYC).", "r²SCAN+rVV10 single point (8 atoms, 135 k-points): 36 s on 4 vCPUs (AMD EPYC).", "Together these used 7.4 vCPU-minutes."]}}